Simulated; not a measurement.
{"formula": "CuV2O6", "space_group": "C2/m", "property": "a calculation that gave no result", "of": {"calculation": "a core-hole calculation", "settings": {"element": "V", "functional": "hse06"}}, "method": {"name": "a core-hole calculation in HSE06, for the crystal as relaxed in r²SCAN", "program": "dft"}, "notes": ["The remaining notes are on the crystal's structure and ground state.", "r²SCAN can choose the wrong magnetic order, or give one to a crystal that really has none."], "caution": "The crystal's structure or ground state is in some doubt; see the notes after the results.", "structure": {"cell": {"a": 9.199, "b": 3.502, "c": 6.507, "beta": 109.02}, "sites": [["Cu", "2a", 0, 0, 0], ["V", "4i", 0.1986, 0, 0.6646], ["O", "4i", 0.0372, 0, 0.7337], ["O", "4i", 0.3033, 0, 0.4278], ["O", "4i", 0.3464, 0, 0.892]], "relaxed_in": "r²SCAN", "starting_structure": "a calculated one from the Open Quantum Materials Database"}, "ground_state": {"method": "r²SCAN", "program": "dft", "energy_above_hull_meV_per_atom": 8, "magnetic_order": "antiferromagnetic"}, "notes_on_the_results": {"notes": ["The DFT code gave no binding energy, since with the hole the supercell's moments or occupations changed by more than it allows for a hole.", "The remaining notes are on the crystal's structure and ground state.", "The crystal lies 8 meV per atom above another structure of this formula, one from the Materials Project in space group P-1.", "Without a U, the gap in r²SCAN of a compound with moments on an open d shell can be several times too narrow."]}, "run_times": {"this_calculation": ["HSE06 single point (18 atoms, 36 k-points, spin-polarised): 14 s on 16 vCPUs (AMD EPYC).", "PBEsol+U DFPT permittivity and Born charges with their ground state (18 atoms, 108 k-points, further k-points of its own for the field's response, spin-polarised): 60 s on 16 vCPUs (Intel Xeon).", "pydefect, image-charge correction: 2 s on 4 vCPUs (Intel Xeon).", "HSE06 ΔSCF core-level binding energy from a ground state and a core-hole run, with its final state rejected (54 atoms, 12 k-points, spin-polarised): 34 min on 16 vCPUs (AMD EPYC).", "Together these used 9.5 vCPU-hours."]}}